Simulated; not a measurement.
{"material": "amorphous SiO₂/largely crystalline HfO₂ with an oxide layer of 75% Mg and 25% Ga", "family": "dipole layers between amorphous silica and largely crystalline hafnia", "design": {"dopant": "Ga", "codopant": "Mg", "share": 75}, "added_cations_1e14_per_cm2": {"Ga": 1.81, "Mg": 5.44}, "method": "Learned potentials made this structure. NEP89 quenched the two films, and PET-MAD relaxed them, and then, with every mass set to 25 u, melted the middle of the stack at 5000 K, held it at 3200 K for 4.5 ps, cooled it to 1400 K in 9 ps and then to 100 K, and relaxed it. r²SCAN at 500 eV (PAW, Γ point, dipole correction) then relaxed it for up to 12 steps, towards 0.12 eV/Å. Atoms tagged 0 stayed where the potentials put them, and those tagged 2 moved as one body. The undoped stacks' and crystalline oxides' values were calculated beforehand in the DFT code, with the same PAW files. A threshold shift is the vacuum step of a blank, which is the same stack with a layer of HfO₂, less this stack's.", "check_against_measurements": "This method missed its check: for six elements, differences between mean shifts were 0.32 V off, where 0.25 was allowed and predicting no change gives 0.44. That supports a large change's direction, and not its size. The other quantities are unchecked. No measured shift was compared for Ga.", "limits": "There is no silicon channel, gate metal or fixed charge, and the layer was put at the interface by hand. The potentials have no explicit long-range electrostatics. PET-MAD's energies favour large dipoles more than r²SCAN's do, so it probably exaggerates differences between layers. The slab's free faces can set its gap. The melt's height is fixed by an assumed volume for each oxide, which the added thickness mostly repeats.", "note": "This is one small glass. Its step scatters from glass to glass by 0.6 to 1.2 V, depending on the layer, so only the mean of many is a prediction. A state's shares are as the DFT code divides it among the atoms, and another division would give other shares.", "zero_of_the_shifts": "The blank only adds HfO₂ to HfO₂, which should shift nothing, yet its vacuum step lies 0.26 ± 0.05 V from that of the stack with no layer, for an unknown cause. So the zero of these shifts is unsure by about that much, and those from the blank were mostly more negative than the measured ones. This layer's mean shift is negative from the blank and positive from the stack with no layer, so the calculation doesn't show which way it moves a threshold.", "threshold_shift_of_all_cells_V": {"mean": -0.257, "standard_error": 0.077, "cells": 128, "mean_from_the_stack_with_no_layer": 0.007}, "r2SCAN": {"vacuum_step_hafnia_less_silica_eV": -1.804, "slab_gap_eV": 3.411, "highest_filled_state_shares": {"O": 0.93, "Si": 0.0, "Hf": 0.01, "Mg": 0.06, "Ga": 0.0}, "lowest_empty_state_shares": {"O": 0.39, "Si": 0.0, "Hf": 0.61, "Mg": 0.0, "Ga": 0.0}, "threshold_shift_V": 1.056, "largest_force_left_eV_per_angstrom": 0.119, "dopants": {"Ga": {"effective_coordination_number": 3.93, "oxygen_bond_angstrom": 1.839, "share_of_its_oxygens_on_Si": 0.33, "share_of_its_oxygens_on_Hf": 0.33}, "Mg": {"effective_coordination_number": 4.38, "oxygen_bond_angstrom": 2.04, "share_of_its_oxygens_on_Si": 0.33, "share_of_its_oxygens_on_Hf": 0.57}}, "Si_O_Si_bridges": 44, "oxygens_on_one_Si": 8, "O_O_bonds": 0}, "structure_from_the_learned_potentials": {"cell_angstrom": [10.5, 10.5, 28.0], "elements": "O Si Si O Si Si O O O O O O O O Si Si O Si O O Si O Si O O O O O O O O O Si Si Si Si O Si O O O O O O O O O Si Si Si O O Si O Si Si Si O O Si O Si O O O O O O O O Si O O O O Hf O Hf Hf O O Hf O O Hf O O O O O O O O O Hf O O O O Hf Hf O Hf Hf Hf O O Hf O Hf O O Hf Hf Hf O Hf O Hf Hf O Hf O O O O O O O O O O O O Hf O O Hf O O Hf Hf O O O O O Mg Ga Mg Mg O Mg O O Mg O O Ga Mg O", "tags": "00111101010010011110101010000111100000111001111110000100010111100000100121211221211121122222111212121221122221222221121211111112212111122221121211111111111111111", "positions_angstrom": [[3.792, 8.636, 7.569], [7.759, 6.128, 5.836], [9.628, 1.343, 9.441], [9.817, 6.883, 13.373], [10.442, 8.812, 8.847], [2.154, 9.365, 10.885], [2.529, 9.743, 5.639], [4.412, 5.045, 9.787], [0.84, 8.974, 7.443], [9.583, 7.43, 8.824], [9.82, 1.981, 7.971], [0.315, 0.647, 5.951], [0.991, 8.621, 10.068], [5.934, 2.507, 5.545], [5.158, 8.145, 8.31], [7.526, 5.474, 15.566], [9.202, 3.873, 12.005], [3.203, 1.026, 8.967], [4.386, 1.002, 11.966], [5.305, 6.587, 7.927], [0.743, 1.251, 12.094], [7.894, 6.068, 7.447], [5.362, 4.046, 10.662], [7.062, 10.428, 5.499], [5.856, 2.821, 9.762], [6.581, 5.103, 5.387], [7.075, 1.338, 7.697], [5.059, 8.904, 5.262], [7.426, 7.683, 5.426], [5.14, 8.137, 9.923], [8.311, 4.385, 14.656], [6.232, 0.31, 10.144], [8.276, 3.814, 10.709], [0.003, 4.905, 5.974], [1.467, 10.311, 6.724], [2.9, 5.617, 5.768], [6.392, 8.9, 7.567], [5.436, 4.038, 5.853], [2.053, 2.321, 12.5], [5.072, 6.76, 12.402], [8.405, 2.285, 10.069], [0.161, 3.307, 5.821], [8.515, 2.015, 5.648], [6.826, 4.482, 11.2], [1.515, 10.316, 12.022], [0.314, 1.558, 10.538], [2.979, 2.233, 10.047], [5.884, 0.323, 11.769], [6.071, 1.435, 8.978], [7.073, 1.446, 6.079], [10.377, 5.223, 7.573], [4.625, 1.343, 8.277], [3.629, 8.592, 5.933], [8.817, 4.919, 9.647], [6.535, 8.962, 5.928], [9.963, 1.967, 6.351], [4.356, 5.309, 8.192], [3.109, 10.176, 9.852], [9.2, 5.596, 5.253], [3.446, 2.255, 11.607], [3.115, 8.286, 11.605], [4.712, 8.034, 11.487], [9.563, 10.195, 9.17], [1.372, 5.433, 5.3], [4.016, 4.548, 5.181], [2.956, 5.472, 7.394], [5.168, 4.098, 7.468], [2.117, 0.875, 7.798], [10.066, 1.295, 13.149], [3.246, 7.139, 5.361], [9.157, 5.873, 8.426], [6.512, 6.205, 14.55], [4.316, 7.446, 22.819], [5.877, 1.998, 17.184], [0.818, 10.261, 22.774], [6.064, 0.245, 18.678], [0.796, 7.53, 15.504], [0.818, 3.641, 21.284], [4.318, 8.892, 21.296], [7.77, 3.824, 19.131], [6.07, 5.056, 20.802], [2.364, 5.337, 18.692], [2.89, 1.768, 17.261], [5.764, 6.951, 17.76], [4.317, 3.64, 21.286], [0.361, 4.538, 14.083], [7.942, 9.112, 14.456], [6.07, 10.306, 20.812], [0.817, 5.006, 22.759], [7.815, 10.26, 22.773], [7.82, 5.007, 22.759], [2.568, 5.054, 20.803], [8.043, 6.397, 18.904], [2.918, 6.988, 17.769], [2.734, 0.22, 18.716], [7.815, 2.202, 22.814], [4.343, 3.601, 11.877], [7.815, 7.447, 22.817], [4.471, 7.662, 15.153], [6.067, 6.302, 22.389], [4.472, 5.914, 14.191], [4.316, 2.2, 22.817], [0.818, 8.894, 21.299], [0.993, 2.688, 17.222], [7.821, 2.589, 17.027], [2.568, 2.526, 21.001], [9.568, 7.78, 21.007], [7.818, 8.893, 21.298], [9.566, 10.306, 20.817], [6.343, 5.345, 18.72], [6.067, 7.779, 21.006], [2.567, 10.307, 20.814], [9.567, 6.301, 22.389], [9.566, 1.059, 22.398], [2.567, 6.302, 22.389], [0.545, 6.37, 18.405], [9.52, 5.066, 18.711], [0.818, 2.202, 22.813], [9.558, 10.246, 18.704], [6.067, 1.055, 22.396], [9.618, 3.683, 17.203], [1.106, 8.086, 17.388], [2.62, 9.47, 17.093], [4.3, 9.201, 19.117], [0.875, 9.139, 19.202], [6.985, 0.954, 12.666], [4.197, 4.038, 15.149], [9.566, 2.527, 21.003], [4.322, 10.258, 22.771], [5.992, 9.566, 17.085], [4.318, 5.006, 22.759], [4.379, 4.361, 18.741], [0.837, 3.909, 19.191], [4.392, 1.239, 19.183], [4.42, 8.303, 17.122], [9.568, 5.054, 20.801], [6.066, 2.527, 21.002], [7.816, 3.642, 21.284], [2.568, 7.78, 21.006], [2.324, 4.263, 17.052], [4.249, 3.163, 16.991], [2.567, 1.057, 22.396], [7.768, 9.228, 19.206], [0.818, 7.447, 22.818], [1.06, 2.396, 15.345], [6.778, 4.547, 16.757], [8.494, 1.693, 15.477], [8.309, 0.427, 13.942], [0.952, 6.334, 14.143], [9.829, 2.797, 14.497], [7.66, 7.954, 17.646], [8.433, 6.61, 16.257], [6.323, 8.235, 14.039], [5.602, 9.222, 12.239], [2.588, 5.725, 13.69], [9.338, 7.998, 15.098], [8.05, 1.119, 18.381], [9.654, 8.926, 17.19], [9.284, 5.157, 13.245], [2.14, 3.678, 14.25], [0.646, 1.051, 18.376]]}, "structure_after_r2SCAN": {"cell_angstrom": [10.5, 10.5, 28.0], "elements": "O Si Si O Si Si O O O O O O O O Si Si O Si O O Si O Si O O O O O O O O O Si Si Si Si O Si O O O O O O O O O Si Si Si O O Si O Si Si Si O O Si O Si O O O O O O O O Si O O O O Hf O Hf Hf O O Hf O O Hf O O O O O O O O O Hf O O O O Hf Hf O Hf Hf Hf O O Hf O Hf O O Hf Hf Hf O Hf O Hf Hf O Hf O O O O O O O O O O O O Hf O O Hf O O Hf Hf O O O O O Mg Ga Mg Mg O Mg O O Mg O O Ga Mg O", "tags": "00111101010010011110101010000111100000111001111110000100010111100000100121211221211121122222111212121221122221222221121211111112212111122221121211111111111111111", "positions_angstrom": [[3.792, 8.636, 7.569], [7.759, 6.128, 5.836], [9.674, 1.328, 9.438], [10.144, 6.96, 13.189], [10.472, 8.796, 8.86], [2.205, 9.356, 10.884], [2.529, 9.743, 5.639], [4.457, 5.06, 9.79], [0.84, 8.974, 7.443], [9.603, 7.419, 8.845], [9.82, 1.981, 7.971], [0.315, 0.647, 5.951], [1.042, 8.602, 10.069], [5.934, 2.507, 5.545], [5.158, 8.145, 8.31], [7.889, 5.586, 15.394], [9.373, 3.909, 11.914], [3.208, 1.027, 8.956], [4.447, 1.014, 11.926], [5.305, 6.587, 7.927], [0.852, 1.276, 12.031], [7.894, 6.068, 7.447], [5.434, 4.068, 10.645], [7.062, 10.428, 5.499], [5.91, 2.865, 9.707], [6.581, 5.103, 5.387], [7.075, 1.338, 7.697], [5.059, 8.904, 5.262], [7.426, 7.683, 5.426], [5.181, 8.199, 9.906], [8.679, 4.464, 14.542], [6.285, 0.35, 10.136], [8.346, 3.796, 10.708], [0.003, 4.905, 5.974], [1.467, 10.311, 6.724], [2.9, 5.617, 5.768], [6.392, 8.9, 7.567], [5.436, 4.038, 5.853], [2.142, 2.332, 12.429], [5.258, 6.77, 12.261], [8.467, 2.256, 10.102], [0.161, 3.307, 5.821], [8.515, 2.015, 5.648], [6.897, 4.43, 11.243], [1.568, 10.311, 12.019], [0.414, 1.538, 10.473], [3.022, 2.261, 10.004], [5.957, 0.368, 11.756], [6.076, 1.454, 8.965], [7.073, 1.446, 6.079], [10.377, 5.223, 7.573], [4.625, 1.343, 8.277], [3.629, 8.592, 5.933], [8.788, 4.898, 9.61], [6.535, 8.962, 5.928], [9.963, 1.967, 6.351], [4.356, 5.309, 8.192], [3.133, 10.184, 9.847], [9.2, 5.596, 5.253], [3.522, 2.268, 11.544], [3.197, 8.305, 11.617], [4.8, 8.085, 11.467], [9.599, 10.181, 9.181], [1.372, 5.433, 5.3], [4.016, 4.548, 5.181], [2.956, 5.472, 7.394], [5.168, 4.098, 7.468], [2.117, 0.875, 7.798], [10.187, 1.387, 13.083], [3.246, 7.139, 5.361], [9.157, 5.873, 8.426], [6.878, 6.273, 14.346], [4.791, 7.584, 22.624], [6.319, 2.109, 17.064], [1.294, 10.398, 22.579], [6.513, 0.382, 18.494], [1.181, 7.655, 15.291], [1.293, 3.778, 21.089], [4.794, 9.03, 21.102], [8.232, 3.971, 18.946], [6.545, 5.193, 20.607], [2.828, 5.475, 18.496], [3.327, 1.896, 17.084], [6.189, 7.092, 17.601], [4.792, 3.777, 21.091], [0.698, 4.623, 13.87], [8.268, 9.198, 14.276], [6.545, 10.443, 20.617], [1.292, 5.144, 22.564], [8.291, 10.397, 22.578], [8.295, 5.145, 22.564], [3.043, 5.192, 20.608], [8.502, 6.535, 18.698], [3.363, 7.128, 17.58], [3.171, 0.346, 18.526], [8.29, 2.34, 22.62], [4.41, 3.605, 11.85], [8.29, 7.584, 22.622], [4.874, 7.763, 15.01], [6.542, 6.44, 22.194], [4.828, 5.987, 14.088], [4.791, 2.338, 22.622], [1.293, 9.032, 21.104], [1.441, 2.819, 17.079], [8.241, 2.734, 16.924], [3.044, 2.663, 20.806], [10.043, 7.917, 20.812], [8.293, 9.031, 21.103], [10.042, 10.444, 20.622], [6.794, 5.498, 18.545], [6.542, 7.917, 20.811], [3.042, 10.444, 20.619], [10.042, 6.438, 22.194], [10.041, 1.196, 22.203], [3.042, 6.439, 22.194], [0.999, 6.495, 18.161], [9.983, 5.215, 18.521], [1.293, 2.34, 22.618], [10.012, 10.369, 18.509], [6.542, 1.192, 22.201], [10.063, 3.818, 17.026], [1.545, 8.217, 17.16], [3.066, 9.606, 16.896], [4.759, 9.33, 18.931], [1.332, 9.253, 18.996], [7.042, 1.006, 12.668], [4.616, 4.108, 15.005], [10.042, 2.665, 20.808], [4.797, 10.396, 22.576], [6.447, 9.697, 16.901], [4.794, 5.143, 22.564], [4.831, 4.496, 18.575], [1.3, 4.056, 19.002], [4.829, 1.358, 19.007], [4.858, 8.451, 16.952], [10.044, 5.192, 20.606], [6.541, 2.664, 20.808], [8.292, 3.779, 21.089], [3.043, 7.918, 20.812], [2.779, 4.391, 16.871], [4.698, 3.277, 16.834], [3.043, 1.194, 22.202], [8.237, 9.346, 19.012], [1.293, 7.584, 22.623], [1.409, 2.505, 15.209], [7.149, 4.679, 16.606], [8.84, 1.78, 15.399], [8.484, 0.562, 13.86], [1.28, 6.428, 13.951], [10.155, 2.896, 14.412], [8.085, 8.099, 17.44], [8.801, 6.74, 16.044], [6.643, 8.33, 13.9], [5.701, 9.265, 12.214], [2.937, 5.799, 13.655], [9.713, 8.137, 14.887], [8.51, 1.261, 18.258], [10.102, 9.076, 16.977], [9.606, 5.231, 13.088], [2.476, 3.785, 14.124], [1.1, 1.19, 18.24]]}, "run_times": ["melt and quench of 2 cells with the learned potential PET-MAD, 64 runs (161 atoms): 2,047 to 5,762 s each on 4 vCPUs (AMD EPYC, Intel Xeon).", "r²SCAN relaxation, 128 runs (161 atoms): 95 to 1,109 s each on 16 vCPUs (AMD EPYC, Intel Xeon).", "HSE06 single point, 4 runs (161 atoms): 437 to 727 s each on 16 vCPUs (AMD EPYC, Intel Xeon)."]}